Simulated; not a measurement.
{"subject": "Segregation of Cl to the coincidence interface of Rh(111) with two sheets of graphene", "series": ["Guests at the coincidence interface of Rh(111) with two sheets of graphene, in which the guest changes", "Cl at the interfaces of Rh (fcc), in which the other material or the faces that meet changes"], "method": "Plane-wave PAW r²SCAN+rVV10, at a cutoff of 450 eV, with no spin–orbit coupling, zero-point energy or entropy. The periodic cell has 155 sites and one guest for every 0.81 nm² of the interface, 9.7 Å from its images. Its size is fixed, and its second interface, whose atoms are held, is 15.8 Å away across the Rh. The learned potential PET-MAD proposed forms at the interface from 80 starts. r²SCAN+rVV10 relaxed 12 of those forms, mostly the likeliest to be lowest. The perfect crystal, in a cell of 108 sites, was searched likewise. The starts had the guest both on sites and in holes, and an atom that it replaces goes to the perfect crystal. A guest beside a vacancy wasn't tried, and a large one may lie lower there. Nor was it tried on the sites of the C or inside that, where it may lie lower. Relaxations ran to 0.015 eV/Å, looser than the program's default, on 6 k-points with a Gaussian smearing of 0.25 eV. Each energy is a single point on 35 k-points, at a smearing of 0.15 eV, with a search for lower electronic states, extrapolated to no smearing. In those the program solves a few k-points and interpolates to the rest, which isn't its default, and the search's trials take a coarser mesh. The other cells' meshes are about as dense. The other methods are such single points on r²SCAN+rVV10's lowest structures, scaled to their own volume of Rh: rev-vdW-DF2 (390 eV, lengths × 1.0064) and RPBE+D4 (390 eV, lengths × 0.995). Neighbours are an element's atoms up to 1.25 times as far as its nearest. A segregation energy is a form's energy less that of the guest's lowest form in the perfect crystal, so a negative one means that the interface binds it. Whether the guest would dissolve or precipitate isn't tested.", "known_errors": "In our tests on 6 cases at interfaces, twice the area moved the lowest segregation energy by 0.04 eV on average (8% of the mean size, and at most 0.11 eV), and the change in the work of separation by 0.07 eV on average (8% of the mean size, and at most 0.18 eV). Harder searches on other potentials found a form over 0.05 eV lower, in the bulk or at the interface, in none of 20 random cases, and on the faces in 4 of 20. None of those tests had a compound wire or SiO2. ", "lab_check": "Too few measurements could be compared to pass or fail our segregation energies at interfaces. Against the only one, a loosely measured enthalpy at Al's interface with Al₂O₃, r²SCAN bound the guest too weakly, by 57% of the measured size.", "clean_interface": {"method": "r²SCAN+rVV10", "surface_cells_of_wire_and_partner": [13, 16], "angle_between_their_shortest_lattice_vectors_deg": 13.9, "wire_strain_percent": 0, "partner_principal_strains_percent": [-1.6, -1.6], "wire_thickness_A": 15.8, "partner_thickness_A": 6.4, "wire_atoms_in_a_full_layer": 13, "wire_atoms_added_at_the_interface": 0, "wires_outer_layers": [{"atoms": 13, "spacing_from_the_partners_first_layer_A": 3.16}], "pairs_across_the_interface": {"Rh-C": {"shortest_A": 2.91}}, "work_of_separation_J_m2": 0.61, "work_of_parting_one_layer_within_the_wire_J_m2": 5.23, "found_by": "learned potentials' searches over translations and the number of the wire's atoms, with the lowest forms relaxed in r²SCAN+rVV10. The orientation and termination were chosen, and the interface was kept sharp."}, "doubts": ["Some of these results are doubtful; see the notes after them."], "in_the_perfect_crystal": [{"form": "in place of Rh", "r²SCAN+rVV10": {"site_without_the_guest": {"neighbours": "12 Rh at a mean 2.68 Å", "Voronoi_volume_A3": 13.6}, "guest_off_that_site_A": 0.5, "guest_to_neighbours_A": {"Rh": [2.4, 2.41, 2.42, 2.42, 2.76, 2.77, 2.77, 2.79]}, "guest_Voronoi_volume_A3": 14.0, "largest_move_of_the_host_A": 0.06, "guest_Bader_charge_e": -0.4, "guest_Hirshfeld_moment_muB": 0.0}, "rev-vdW-DF2": {"guest_Hirshfeld_moment_muB": 0.0}, "RPBE+D4": {"guest_Hirshfeld_moment_muB": 0.0}}], "at_the_interface": [{"form": "in place of Rh, 0.9 Å from the plane (the roomiest site)", "such_places_per_nm2": 3.71, "r²SCAN+rVV10": {"site_without_the_guest": {"neighbours": "9 Rh at a mean 2.67 Å and 9 C at a mean 3.74 Å", "Voronoi_volume_A3": 16.2}, "guest_off_that_site_A": 0.92, "guest_to_neighbours_A": {"Rh": [2.35, 2.42, 2.75], "C": [2.98, 2.98, 3.05, 3.09, 3.16, 3.21, 3.57, 3.62]}, "guest_Voronoi_volume_A3": 18.3, "largest_move_of_the_host_A": 0.19, "guest_Bader_charge_e": -0.47, "guest_Hirshfeld_moment_muB": 0.0, "segregation_energy_eV": -2.95}, "RPBE+D4": {"guest_Hirshfeld_moment_muB": 0.0}}, {"form": "interstitial, 0.2 Å from the plane", "such_places_per_nm2": 1.24, "r²SCAN+rVV10": {"nearest_site_of_the_clean_cell_A": 1.98, "guest_to_neighbours_A": {"Rh": [2.23, 2.23, 2.24], "C": [2.52, 2.71, 2.74, 2.75]}, "guest_Voronoi_volume_A3": 15.6, "largest_move_of_the_host_A": 0.54, "guest_Bader_charge_e": -0.39, "guest_Hirshfeld_moment_muB": 0.0, "segregation_energy_eV": -2.95}}, {"form": "in place of Rh, 0.9 Å from the plane", "such_places_per_nm2": 3.71, "r²SCAN+rVV10": {"site_without_the_guest": {"neighbours": "9 Rh at a mean 2.67 Å and 7 C at a mean 3.55 Å", "Voronoi_volume_A3": 15.9}, "guest_off_that_site_A": 0.88, "guest_to_neighbours_A": {"Rh": [2.36, 2.37, 2.85, 2.87], "C": [2.92, 2.96, 3.03, 3.11, 3.19, 3.23, 3.51]}, "guest_Voronoi_volume_A3": 17.9, "largest_move_of_the_host_A": 0.28, "guest_Bader_charge_e": -0.47, "guest_Hirshfeld_moment_muB": 0.0, "segregation_energy_eV": -2.86}}, {"form": "interstitial, 0.2 Å from the plane", "such_places_per_nm2": 1.24, "r²SCAN+rVV10": {"nearest_site_of_the_clean_cell_A": 2.04, "guest_to_neighbours_A": {"Rh": [2.22, 2.22, 2.22], "C": [2.7, 2.7, 2.71, 2.75, 2.76, 2.76]}, "guest_Voronoi_volume_A3": 15.5, "largest_move_of_the_host_A": 0.54, "guest_Bader_charge_e": -0.37, "guest_Hirshfeld_moment_muB": 0.0, "segregation_energy_eV": -2.71}}], "lowest_form": {"segregation_energy_eV": {"r²SCAN+rVV10": -2.95, "RPBE+D4": -2.95}, "agreement": "The methods agree on the sign. In r²SCAN+rVV10 and RPBE+D4 the interface binds the guest. They span 0.00 eV, or 0% of the largest."}, "cohesion": {"method": "The cell is parted between its two materials by 13 Å of vacuum, with a dipole correction, and relaxed. The change in the work of separation is the guest's energy on the faces less that in its lowest form at the interface (Rice and Wang's measure), so a positive one strengthens it and a negative one embrittles it. This is ideal brittle parting, with no plasticity, and it matters only as far as the guest gathers there. r²SCAN+rVV10 relaxed 7 of the potential's forms on the faces. The two materials stay joined at the cell's second interface.", "lab_check": "This sort missed its lab check, of the sign of a guest's effect on adhesion. With the guest in the lowest form that counted on either face, r²SCAN (in some cases r²SCAN+rVV10) had the right sign in 12 of 13 cases where it lowers a measured adhesion, and in 6 of 11 where it raises one (3 of 11 before we found values on oxides' faces unsound, and stopped counting them). With the guest kept on the wire's face those were 9 of 13 and 9 of 11. Most of the measurements are loose, and a bare face can be far more reactive than a real one.", "doubts": ["Some of these results are doubtful; see the notes after them."], "with_the_guest_on_the_face_of_the_wire": {"form": "added, 1.9 Å beyond the outermost plane of the face of Rh", "r²SCAN+rVV10": {"guest_to_neighbours_A": {"Rh": [2.42, 2.43, 2.43]}, "largest_move_of_the_host_A": 0.55, "guest_Bader_charge_e": -0.41, "guest_Hirshfeld_moment_muB": 0.0, "change_in_work_function_eV": -0.05, "segregation_energy_eV": -5.07}, "rev-vdW-DF2": {"guest_Hirshfeld_moment_muB": 0.0}, "RPBE+D4": {"guest_Hirshfeld_moment_muB": 0.0}, "change_in_work_of_separation_eV_per_guest": {"r²SCAN+rVV10": -2.12, "RPBE+D4": -2.26}, "at_this_coverage": {"r²SCAN+rVV10": {"J_m2": -0.42, "percent_of_the_clean_work": -68.9}}, "agreement": "The methods agree on the sign. In r²SCAN+rVV10 and RPBE+D4 it lowers the work of separation of the interface. They span 0.14 eV, or 6% of the largest."}, "with_the_guest_on_the_face_of_the_other_material": {"form": "added, 2.7 Å beyond the outermost plane of the face of C", "r²SCAN+rVV10": {"guest_to_neighbours_A": {"C": [2.92, 3.21, 3.22, 3.23]}, "largest_move_of_the_host_A": 1.13, "guest_Bader_charge_e": -0.48, "guest_Hirshfeld_moment_muB": 0.43, "change_in_work_function_eV": 2.6, "segregation_energy_eV": -2.27}, "rev-vdW-DF2": {"guest_Hirshfeld_moment_muB": 0.43}, "RPBE+D4": {"guest_Hirshfeld_moment_muB": 0.42}, "change_in_work_of_separation_eV_per_guest": {"r²SCAN+rVV10": 0.68, "RPBE+D4": 0.34}, "at_this_coverage": {"r²SCAN+rVV10": {"J_m2": 0.13, "percent_of_the_clean_work": 22.1}}, "agreement": "The methods agree on the sign. In r²SCAN+rVV10 and RPBE+D4 it raises the work of this parting, which isn't the easiest. They span 0.34 eV, or 50% of the largest."}, "notes_on_the_results": {"doubts": ["The host's moves on the faces count from a stored cell, which moves by up to 0.3 Å with no guest.", "In r²SCAN+rVV10, on the faces, the cell without the guest is magnetic, which may be an artefact.", "In RPBE+D4, on the faces, the program questioned a state or an energy (dispersion_reference_change)."]}}, "structure": {"about": "The lowest form at the interface, relaxed in r²SCAN+rVV10, in Å, from the guest outwards. The interface is normal to z.", "cell": [[9.375, 2.32, 0.0], [-6.696, 6.959, 0.0], [0.0, 0.0, 22.198]], "atoms": "Cl 0.00 0.00 0.00; Rh 1.31 1.81 -0.74; Rh -1.47 1.78 -0.73; Rh 2.59 -0.59 -0.73; C -0.15 0.97 2.81; Rh -2.83 -0.56 -0.74; C -1.16 0.00 2.75; C 1.20 0.58 2.74; C -0.82 -1.35 2.65; C 1.53 -0.77 2.65; Rh 1.23 0.21 -2.90; C 0.52 -1.74 2.65; Rh -1.43 0.21 -2.89; Rh 1.24 -2.91 -0.76; Rh -1.46 -2.91 -0.76; Rh -0.10 -2.08 -2.86; C -0.48 2.32 2.67; C -2.49 0.39 2.60; C 2.20 1.55 2.60; C -1.82 -2.31 2.45; Rh -0.10 2.52 -2.90; C 2.86 -1.16 2.45; C 0.86 -3.09 2.54; C -1.82 2.71 2.57; Rh -0.10 4.10 -0.74; C 0.52 3.29 2.56; C -2.83 1.74 2.58; C -3.49 -0.58 2.43; C 1.86 2.90 2.57; Rh 3.93 1.76 -0.74; C -3.16 -1.93 2.35; Rh 2.56 -2.10 -2.88; C 3.53 1.16 2.43; Rh -2.77 -2.10 -2.88; C 3.87 -0.19 2.35; Rh -4.12 1.76 -0.74; Rh 2.58 2.54 -2.90; C -1.48 -3.67 2.42; C 3.20 -2.51 2.43; Rh -2.78 2.53 -2.89; C -0.15 -4.06 2.49; C 2.20 -3.48 2.50; Rh 3.91 0.22 -2.89; Rh 3.92 -2.90 -0.74; Rh -4.11 0.22 -2.90; Rh -0.10 0.99 -5.06; C -4.16 2.13 2.50; Rh 5.24 -0.57 -0.72; Rh 1.24 -1.33 -5.05; C -4.84 -0.19 2.41; Rh -1.44 -1.33 -5.05; Rh -1.44 -4.42 -2.89; C 5.21 -0.58 2.26; Rh 2.59 0.99 -5.06; C -5.17 1.16 2.48; Rh -2.79 1.00 -5.07; C 4.54 -2.90 2.41; C -0.78 -1.34 5.86; C 1.59 -0.76 5.87; C -2.12 -0.95 5.68; C 0.23 -0.38 6.12; Rh 1.23 3.31 -5.05; Rh -1.44 3.31 -5.05; C -0.10 0.98 6.16; C 2.58 0.21 5.68; Rh -0.11 -3.66 -5.06; C 5.54 -1.94 2.32; Rh 5.25 -2.11 -2.89; C -2.46 0.39 5.87; C -1.46 1.38 6.12; C 2.25 1.56 5.86; C -0.45 -2.69 5.88; C 0.91 1.96 6.12; C 1.92 -2.10 5.86; Rh 3.92 -1.33 -5.05; C -3.11 -1.91 5.42; Rh -4.11 -1.33 -5.05; Rh -5.46 2.54 -2.90; C 3.91 -0.17 5.42; C -1.78 2.74 5.86; Rh 2.57 -3.64 -5.05; C 0.56 3.32 5.87; C -0.77 3.70 5.68; C -1.45 -3.65 5.68; C 0.90 -3.06 6.14; C 3.25 -2.49 5.68; C -3.79 0.78 5.86; C 4.25 -1.53 5.42; Rh -6.80 1.76 -0.75; C -6.51 1.55 2.50; C 3.25 2.52 5.88; Rh -0.10 -0.56 -7.24; C -3.11 3.12 5.88; C 4.92 0.80 5.42; C 1.56 4.28 5.86; C -4.79 -0.18 5.68; Rh -5.45 0.99 -5.05; Rh 1.24 1.76 -7.25; Rh -1.44 1.76 -7.25; C 6.88 -2.32 2.39; C -4.11 2.14 6.14; Rh 2.57 -0.56 -7.25; Rh -2.78 -0.56 -7.25; Rh 1.24 -2.88 -7.24; Rh -1.44 -2.88 -7.24; C 5.59 -1.92 5.42; Rh -0.10 4.08 -7.25; Rh -0.08 -0.56 8.39; Rh 3.91 1.76 -7.24; Rh 6.59 -1.33 -5.05; Rh -4.11 1.76 -7.24; C 6.60 -0.95 5.42; C -5.46 2.53 6.19; Rh 1.23 1.78 8.39; Rh -1.45 1.74 8.39; Rh 3.91 -2.88 -7.24; Rh 2.59 -0.55 8.46; Rh -2.78 -0.58 8.46; Rh 1.21 -2.88 8.39; Rh 5.26 -0.56 -7.25; C -6.48 1.56 6.14; Rh -1.46 -2.89 8.47; Rh -0.12 4.09 8.46; Rh 3.94 1.75 8.47; Rh -4.10 1.78 8.39; Rh 1.24 0.21 -9.44; Rh -1.44 0.21 -9.44; Rh -0.10 -2.10 -9.44; Rh 3.91 -2.86 8.47; Rh -0.10 2.53 -9.44; Rh 5.26 -0.56 8.49; Rh 2.58 -2.11 -9.44; Rh -2.78 -2.11 -9.44; Rh -6.80 1.77 -7.23; Rh 2.57 2.53 -9.43; Rh -2.77 2.53 -9.44; Rh 3.91 0.21 -9.44; Rh -4.12 0.21 -9.43; Rh -1.44 -4.43 -9.43; Rh -0.10 0.99 10.59; Rh 1.23 -1.35 10.59; Rh -1.43 -1.32 10.60; Rh -6.79 1.73 8.39; Rh 2.56 0.99 10.59; Rh -2.79 1.00 10.58; Rh 5.26 -2.11 -9.44; Rh 1.25 3.31 10.59; Rh -5.46 2.53 -9.43; Rh -1.44 3.29 10.60; Rh -0.09 -3.66 10.60; Rh 3.91 -1.34 10.61; Rh -4.12 -1.32 10.61; Rh 2.57 -3.66 10.61; Rh -5.46 1.00 10.61; Rh 6.61 -1.34 10.61"}, "notes_on_the_results": {"doubts": ["In rev-vdW-DF2, at the interface, there's no value. Another form or spin state lies over 0.05 eV below r²SCAN+rVV10's lowest there, in that method.", "In RPBE+D4, at the interface, the program questioned a state or an energy (dispersion_reference_change)."]}, "run_times": ["r²SCAN+rVV10 stresses of the perfect crystal, for its lattice, in the DFT code (1 atoms): 10 s on 16 vCPUs (AMD EPYC).", "relaxations with the learned potential PET-MAD, which propose the guest's sites, 3 runs (108 to 155 atoms): 113 to 626 s each on 16 vCPUs (AMD EPYC).", "r²SCAN+rVV10 relaxation, 23 runs (108 to 156 atoms): 119 to 3,102 s each on 8 vCPUs (AMD EPYC, Intel Xeon).", "r²SCAN+rVV10 single point, with a search for lower electronic states, in the DFT code, 7 runs (108 to 156 atoms): 318 to 4,368 s each on 16 vCPUs (AMD EPYC, Intel Xeon).", "rev-vdW-DF2 stresses of the perfect crystal, for its lattice, in the DFT code (1 atoms): 8 s on 16 vCPUs (AMD EPYC).", "rev-vdW-DF2 single point, with a search for lower electronic states, in the DFT code, 3 runs (108 to 155 atoms): 162 to 419 s each on 16 vCPUs (AMD EPYC, Intel Xeon).", "rev-vdW-DF2 single point, with a search for lower electronic states, in the DFT code, 3 runs (108 to 155 atoms): 19 to 27 s each on one H200.", "RPBE+D4 stresses of the perfect crystal, for its lattice, in the DFT code (1 atoms): 10 s on 16 vCPUs (AMD EPYC).", "RPBE+D4 single point, with a search for lower electronic states, in the DFT code, 3 runs (108 to 155 atoms): 151 to 878 s each on 16 vCPUs (AMD EPYC, Intel Xeon).", "RPBE+D4 single point, with a search for lower electronic states, in the DFT code, 3 runs (108 to 155 atoms): 18 to 25 s each on one H200.", "r²SCAN+rVV10 relaxation (155 atoms): 44 s on one H200.", "r²SCAN+rVV10 relaxation, 6 runs (155 to 156 atoms): 648 to 8,233 s each on 16 vCPUs (Intel Xeon).", "r²SCAN+rVV10 single point, with a search for lower electronic states, in the DFT code (155 atoms): 114 s on one H200.", "r²SCAN+rVV10 relaxation, 7 runs (155 to 156 atoms): 17 to 74 s each on one H100.", "r²SCAN+rVV10 single point, with a search for lower electronic states, in the DFT code, 4 runs (155 to 156 atoms): 1,277 to 2,762 s each on 32 vCPUs (AMD EPYC, Intel Xeon).", "rev-vdW-DF2 single point, with a search for lower electronic states, in the DFT code, 2 runs (156 atoms): 288 to 968 s each on 32 vCPUs (AMD EPYC, Intel Xeon).", "RPBE+D4 single point, with a search for lower electronic states, in the DFT code, 2 runs (156 atoms): 259 to 1,328 s each on 32 vCPUs (AMD EPYC, AMD EPYC 9755)."]}